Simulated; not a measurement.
{"formula": "Zr10RhSnSb4", "space_group": "I422", "property": "electric field gradients and quadrupole couplings", "method": {"name": "r²SCAN", "program": "dft", "known_error": "In our tests on 74 crystals, 83 quadrupole couplings of various elements lay typically 10% from the measured ones, and within 25% four times in five, though small ones can be far off."}, "notes": ["The gradients are for atoms at rest. Vzz is the tensor's principal value of largest size. A coupling is the size of eQVzz/h, for the isotope's tabulated quadrupole moment Q (Stone, IAEA, INDC(NDS)-0833, 2021). A site's number counts its element's sites in the structure's order.", "Spin–orbit coupling is left out, which can move the gradients at and beside Sn and Sb. In our tests it moved some heavy elements' by next to nothing, and Bi's in Bi₂Se₃ by over half.", "At Zr1, Zr2, Rh and Sn, a coarser mesh of k-points may change the gradient by up to a quarter, or by 0.04 × 10²¹ V/m² where it is small."], "caution": "Some of these results are doubtful; see the notes after them.", "structure": {"cell": {"a": 11.17, "c": 5.588}, "sites": [["Zr", "4c", 0, 0.5, 0], ["Zr", "16k", 0.0772, 0.2167, 0.2441], ["Rh", "2a", 0, 0, 0], ["Sn", "2b", 0, 0, 0.5], ["Sb", "8j", 0.163, 0.663, 0.25]], "relaxed_in": "r²SCAN", "starting_structure": "a calculated one, made by putting other elements into a structure from the Materials Project or the Crystallography Open Database and relaxing it with the learned potential PET-OMat"}, "values": {"sites": {"Zr1": {"Vzz_1e21_V_per_m2": 4.51, "asymmetry": 0.18, "isotope": "91Zr", "quadrupole_coupling_size_MHz": 19.2, "highest_NQR_line_MHz": 5.73}, "Zr2": {"Vzz_1e21_V_per_m2": -5.1, "asymmetry": 0.54, "isotope": "91Zr", "quadrupole_coupling_size_MHz": 21.7, "highest_NQR_line_MHz": 6.2}, "Rh": {"Vzz_1e21_V_per_m2": 5.7, "asymmetry": 0.0}, "Sn": {"Vzz_1e21_V_per_m2": 7.24, "asymmetry": 0.0}, "Sb": {"Vzz_1e21_V_per_m2": 12.3, "asymmetry": 0.83, "Vzz_axis": "at 62° to its shortest bond (to Zr)", "isotope": "121Sb", "quadrupole_coupling_size_MHz": 161, "highest_NQR_line_MHz": 43.9}}}, "ground_state": {"method": "r²SCAN", "program": "dft", "energy_above_hull_meV_per_atom": 24, "magnetic_order": "none"}, "notes_on_the_results": {"notes": ["By Löwdin's projections, Sb's p orbital along the axis of Vzz holds 1.22 electrons, and the two across it 1.27 each on average. These counts move charge from anions to cations, so they compare only between sites with like neighbours, and to about 0.03 electron. In our tests an imbalance of under 0.2 electron followed the gradient poorly.", "Where the asymmetry is near 1, Vzz's sign and axis say little."]}, "run_times": {"this_property": ["r²SCAN single point with electric field gradients, 2 runs (16 atoms): 25 s (320 k-points) and 29 s (648 k-points) on 16 vCPUs (AMD EPYC).", "r²SCAN single point (16 atoms, 320 k-points): 27 s on 16 vCPUs (AMD EPYC).", "Together these used 22 vCPU-minutes."]}}